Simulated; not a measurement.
{"formula": "Cu3Au", "space_group": "Pm-3m", "property": "the elastic constants, and the bulk, shear and Young's moduli", "method": {"name": "small strains, starting from the crystal as relaxed in PBE", "program": "our DFT code", "run_in": "PBE", "as_run": ["Our DFT code strained the relaxed crystal, in PBE."], "in_general": "The cell is strained slightly along each independent direction, its atoms are relaxed, and the elastic constants are read from the stresses, in the ground state's own method and magnetic order. The moduli are Hill's means for a dense polycrystal at 0 K. They say how a perfect crystal gives at first, and nothing of when it yields or breaks. Our DFT code, VASP or ABINIT gives the forces and stresses, and our own scripts fit the constants to them. Outside our DFT code they also relax the atoms, and they correct VASP's stress for its cutoff."}, "notes": ["Our DFT code strained the relaxed crystal, in PBE."], "values": {"bulk_modulus_in_GPa": 142, "shear_modulus_in_GPa": 46, "Young's_modulus_in_GPa": 124}, "structure": {"cell": {"a": 3.78}, "sites": [["Cu", "3c", 0, 0.5, 0.5], ["Au", "1a", 0, 0, 0]], "relaxed_in": "PBE", "starting_structure": "a measured one from the Crystallography Open Database"}, "notes_on_the_results": {"notes": ["Elastic constants in GPa (atoms relaxed under strains of about 2%): C₁₁ = 178, C₁₂ = 124, C₄₄ = 65.2.", "A polycrystal, by Hill's mean: bulk modulus 142 GPa, shear modulus 45.9 GPa, Young's modulus 124 GPa, Poisson's ratio 0.35."]}, "run_times": {"this_calculation": ["Our DFT code, PBE relaxation in a fixed cell for the elastic constants, 2 runs (4 atoms, 20×20×20 k-mesh, 1 step): 8 to 9 s each on 16 vCPUs (AMD EPYC)."]}}